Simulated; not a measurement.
{"formula": "EuCu3Fe4O12", "space_group": "Im-3", "property": "a calculation that gave no result", "of": {"calculation": "magnetocrystalline anisotropy", "settings": {"functional": "r2SCAN", "self-consistent": true}}, "method": {"name": "magnetocrystalline anisotropy, for the crystal as relaxed in r²SCAN+U (U = 3 eV on Cu and 2.5 eV on Fe)", "program": "dft"}, "notes": ["The remaining notes are on the crystal's structure and ground state.", "The measured crystal that matches it was made under high pressure, and may be only metastable at normal pressure.", "r²SCAN puts Eu's filled 4f levels too high, which narrows the gap of a compound of divalent Eu or closes it, and its volume can be 5% too small. It also binds trivalent Eu too weakly, by about 0.6 eV for each Eu atom beyond its usual error, in our test against measurement.", "Beside the open 4f shell of trivalent Ce, Eu or Yb, the gap in r²SCAN+U usually opens at the 4f levels, and was 4 to 8 times too narrow in our tests on five oxides.", "r²SCAN+U can choose the wrong magnetic order, or give one to a crystal that really has none."], "caution": "The crystal's structure or ground state is in some doubt; see the notes after the results.", "structure": {"cell": {"a": 7.389}, "sites": [["Eu", "2a", 0, 0, 0], ["Cu", "6b", 0, 0.5, 0.5], ["Fe", "8c", 0.25, 0.25, 0.25], ["O", "24g", 0, 0.1664, 0.31]], "relaxed_in": "r²SCAN+U (U = 3 eV on Cu and 2.5 eV on Fe)", "starting_structure": "a measured one from the Crystallography Open Database"}, "ground_state": {"method": "r²SCAN+U", "program": "dft", "energy_above_hull_meV_per_atom": 32, "magnetic_order": "antiferromagnetic", "kind_of_order_is_decided_in_this_method": false}, "notes_on_the_results": {"notes": ["The anisotropy is not settled, since the spins' response to spin–orbit coupling comes out unstable. An unstable response may be the method's fault, or the calculated collinear order may be no minimum.", "The remaining notes are on the crystal's structure and ground state.", "Its Eu has a moment of about 6 μB, which marks it as trivalent, or nearly so. The real trivalent ion has no moment in its ground state, since its orbital moment, which is left out here, cancels its spin. r²SCAN+U also puts its one empty majority-spin 4f level at or just above the Fermi level, which closes any real gap or makes it far too narrow.", "The magnetic order is undecided, since the states that were compared may fill their orbitals differently.", "A distortion to a lower symmetry shifts atoms by up to 0.02 Å, which is averaged out in the structure that is given."]}, "run_times": {"this_calculation": ["r²SCAN single point with force-theorem magnetic anisotropy, stopped by an error, 3 runs (40 atoms, 54 k-points, spin-polarised): 3.0 to 5.4 min each on 16 vCPUs (AMD EPYC), summing to 12 min."]}}